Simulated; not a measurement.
{"formula": "Ca4PtGa", "space_group": "C2/c", "property": "magnetic ground state among collinear orders", "method": {"name": "r²SCAN", "program": "dft", "known_error": "On metals with no moment on V to Ni or in an f shell in our tests, it told rightly whether a magnet has a net moment or is an antiferromagnet in 4 of 7, gave moments to 7 of 18 that have no magnetic order, and made weak magnets' moments several times too large. Its competing phases and elements may have used any of our builds. Put on one zero, their energies agreed within 0.13 meV per atom in nine of ten, but about one magnetic run in fifty ended in another state."}, "notes": ["The values with spin–orbit coupling rest on a further run, with no atom moved and the spins started along c. All the others leave it out.", "The polarisation is averaged over about 0.1 eV.", "This is the lowest state found from two collinear starts."], "caution": "Some of these results are doubtful; see the notes after them.", "structure": {"cell": {"a": 9.321, "b": 13.679, "c": 6.57, "beta": 121.78}, "sites": [["Ca", "8f", 0.1212, 0.1748, 0.0847], ["Ca", "8f", 0.2057, 0.4405, 0.2778], ["Pt", "4e", 0, 0.0056, 0.25], ["Ga", "4e", 0, 0.6364, 0.25]], "relaxed_in": "r²SCAN", "starting_structure": "a calculated one from the Alexandria database"}, "values": {"magnetic_order": "ferromagnetic", "kind_of_order_is_decided_in_this_method": false, "net_moment_μB_per_formula_unit": 0.26, "magnetisation_T": 0.017, "spin_polarisation_at_fermi_level_percent": 2, "with_spin_orbit": {"net_spin_moment_μB_per_formula_unit": 0.23}, "without_it_on_the_same_k_points": {"net_spin_moment_μB_per_formula_unit": 0.29}}, "ground_state": {"method": "r²SCAN", "program": "dft", "energy_above_hull_meV_per_atom": 62}, "notes_on_the_results": {"notes": ["The magnetic order is undecided, since no order with opposed spins was tried. The values are for parallel spins. The moment lies between the atoms. DFT often gives a metal weak moments that the real one lacks, so this one's may not be real."]}}